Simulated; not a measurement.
{"formula": "Mg4Ag4Ga3", "space_group": "C2/m", "property": "relaxed structure and formation energy", "method": {"name": "r²SCAN", "program": "dft", "known_error": "On alloys and other crystals with few anions or none in our tests, it missed measured formation enthalpies by 0.05 eV per atom and volumes by 1.5% on average. Its competing phases and elements may have used any of our builds. Put on one zero, their energies agreed within 0.13 meV per atom in nine of ten, but about one magnetic run in fifty ended in another state."}, "notes": ["A learned potential took the relaxation's first steps, and DFT finished it. No distortion of lower symmetry was looked for, except any that an order of spins or orbitals brings, so the crystal may be unstable against one.", "The hull is built from a list of measured and predicted phases of these elements, in the same method. Most of those were relaxed by a learned potential and then loosely by DFT, which in a few left the potential's cell as it was.", "In our tests the cohesive energies of 22 transition metals missed by 0.4 eV per atom on average, and a compound carries its elements' errors in proportion.", "The states at the Fermi level are averaged over about 0.1 eV.", "A label such as Mg1 counts that element's sites, in the structure's order.", "The formation energy is relative to hcp Mg, fcc Ag and α-Ga."], "caution": "Some of these results are doubtful; see the notes after them.", "values": {"formation_energy_eV_per_atom": -0.133, "energy_above_hull_meV_per_atom": 33, "cohesive_energy_eV_per_atom": 2.57, "band_gap_eV": 0.0, "states_at_fermi_level_per_eV_per_atom": 0.25, "unenhanced_sommerfeld_coefficient_mJ_per_K2_per_mol_of_atoms": 0.6, "density_g_per_cm3": 6.22, "volume_Å3_per_atom": 17.91, "magnetic_order": "none", "dimensions_of_bonding": 3, "is_polar": false, "nearest_neighbours_Å": {"Ag–Ga": 2.62, "Mg–Ag": 2.76}, "neighbours": {"Mg1": "6 Ag at 2.76 to 2.98 Å, 4 Ga (2 at 2.87 and 2 at 2.88 Å) and 2 Mg at 3.09 Å [anticuboctahedron]", "Mg2": "4 Ag (2 at 2.92 and 2 at 2.96 Å), 6 Ga at 2.95 to 3.38 Å and 3 Mg (2 at 3.09 and 1 at 3.17 Å)", "Ag1": "3 Ga (1 at 2.62 and 2 at 2.74 Å), 6 Mg at 2.84 to 2.96 Å and 2 Ag at 3.09 Å", "Ag2": "4 Mg (2 at 2.76, 1 at 2.92 and 1 at 2.98 Å), 2 Ga at 2.85 and 2.93 Å and 6 Ag (2 at 2.89, 2 at 2.91 and 2 at 3.09 Å) [anticuboctahedron]", "Ga1": "2 Ag at 2.62 Å (180° apart), 8 Mg (4 at 2.95 and 4 at 3.38 Å) and 2 Ga at 3.09 Å", "Ga2": "4 Ag (2 at 2.74, 1 at 2.85 and 1 at 2.93 Å), 6 Mg at 2.87 to 3.04 Å and 2 Ga at 3.09 Å [anticuboctahedron]"}, "lowest_mixture_of_other_formulas": [{"formula": "MgAgGa", "space_group": "P-62m", "share_of_atoms": 0.818, "formation_energy_eV_per_atom": -0.156, "structure_is_by_analogy": true}, {"formula": "MgAg", "space_group": "Pm-3m", "share_of_atoms": 0.182, "formation_energy_eV_per_atom": -0.211, "structure_is_from": "the Materials Project"}], "energy_above_that_mixture_meV_per_atom": 33}, "structure": {"cell": {"a": 28.096, "b": 4.536, "c": 3.093, "beta": 91.76}, "sites": [["Mg", "4i", 0.1772, 0, 0.7061], ["Mg", "4i", 0.4456, 0, 0.3444], ["Ag", "4i", 0.0918, 0, 0.1757], ["Ag", "4i", 0.2667, 0, 0.2502], ["Ga", "2a", 0, 0, 0], ["Ga", "4i", 0.3536, 0, 0.7998]], "relaxed_in": "r²SCAN", "before_relaxation": {"source": "a calculated one from the Alexandria database", "space_group": "P-1", "cell": {"a": 3.12, "b": 4.554, "c": 14.523, "alpha": 81.39, "beta": 85.51, "gamma": 89.96}, "sites": [["Mg", "2i", 0.316, 0.8213, 0.3559], ["Mg", "2i", 0.4144, 0.4452, 0.1086], ["Ag", "2i", 0.1184, 0.0937, 0.8147], ["Ag", "2i", 0.2597, 0.2656, 0.4677], ["Ga", "1a", 0, 0, 0], ["Ga", "2i", 0.1637, 0.647, 0.7058]]}}, "notes_on_the_results": {"notes": ["The crystal's relaxation moved far from the starting structure.", "The crystal's relaxation began in space group P-1 with 11 atoms in the primitive cell, and ended within 0.03 Å of the higher symmetry of space group C2/m.", "No other structure of this formula was found to lie lower.", "No lower state came from starting with parallel spins."]}, "run_times": {"relaxation_and_ground_state": ["The learned potential PET-MAD, first guess at the structure, which DFT may not use (11 atoms): 12 s on 4 vCPUs (AMD EPYC).", "r²SCAN single point, 4 runs (11 atoms): from 18 s to 51 s (both of those: 168 k-points, spin-polarised, light settings) on 4 vCPUs, summing to 2.1 min.", "r²SCAN relaxation (11 atoms, 192 k-points, 17 steps): 2.9 min on 16 vCPUs (Intel Xeon).", "r²SCAN relaxation (11 atoms, 468 k-points, 7 steps): 5 s on one H100 GPU.", "r²SCAN single point with band energies (11 atoms, 252 k-points, bands at 560 k-points): 4 s on one H100 GPU.", "Together these used 55 vCPU-minutes and 9 s of an H100."]}}